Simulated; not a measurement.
{"formula": "Y2CoAl3", "space_group": "P6_3/mmc", "property": "magnetocrystalline anisotropy and orbital moments", "method": {"name": "r²SCAN with spin–orbit coupling, in the projected form, by second variation, summed by tetrahedra, without the spins' canting", "program": "dft", "known_error": "On 20 ferromagnetic metals in our tests, given their measured structures and orders, it had the measured easy direction for 16 and the anisotropy constant within a factor of two for 10, but another order can reverse its sign. r²SCAN has no unique form for spins that can tilt. On 60 random magnets with small cells, in the DFT code but with smearing, older PAW data and coarser k-meshes, the spin–orbit part in its multicollinear form, which we trust less, differed from the projected form's by a median of 21%, and had the other sign for 6."}, "notes": ["The anisotropy is for 0 K, and includes the dipolar energy. We haven't tested the orbital moments against measurements.", "The remaining notes are on the crystal's structure and ground state.", "r²SCAN puts the magnetic metals Cr, Fe and Co too low in energy beside many of their compounds, so one that has been made can seem unstable, most of all where that element is among its competing phases.", "r²SCAN can give a metal moments that are too large, or that the real one lacks, and can choose the wrong order."], "caution": "The crystal's structure or ground state is in some doubt; see the notes after the results.", "structure": {"cell": {"a": 5.485, "c": 8.694}, "sites": [["Y", "4f", "1/3", "2/3", 0.059], ["Co", "2a", 0, 0, 0], ["Al", "6h", 0.8367, 0.6734, 0.25]], "relaxed_in": "r²SCAN", "starting_structure": "a calculated one from the Alexandria database"}, "values": {"anisotropy_constant_MJ_per_m3": 0.06, "anisotropy_energy_meV_per_magnetic_atom": 0.042, "easy_axis": "c", "hard_axis": "[120]", "direction_is_clear_of_the_k_point_error": true, "orbital_moments_μB": {"spins along c": {"Y": -0.002, "Co": 0.077}, "spins along a": {"Y": 0.002, "Co": 0.068}}}, "ground_state": {"method": "r²SCAN", "program": "dft", "energy_above_hull_meV_per_atom": 12, "magnetic_order": "antiferromagnetic"}, "notes_on_the_results": {"notes": ["In the calculated order, spins are opposed in all of the Co–Co pairs at 4.35 Å and in 2/3 at 5.48 Å. The real crystal's pattern can be another.", "Spin–orbit coupling is added to the collinear state by second variation. In r²SCAN the spin moments within atomic spheres are Co ±1.37 μB.", "The easiest direction is c. Spins along a cost 0.042 meV per magnetic atom more, and along [120], the hardest, 0.066. The barrier between the first two is K = 0.060 MJ/m³, to within about 0.007 from the k-points and how they are summed. The order has less symmetry than the crystal, and this is for the domain whose spins are reversed by the shortest step along [110] and kept by that along a.", "In meV per magnetic atom, the energy along a less that along c is made of +0.052 from spin–orbit coupling in second variation with smearing, −0.008 from removing the smearing and −0.001 from the dipolar fields between the atoms (without a sample's shape). Half the change in each element's spin–orbit energy is Y −0.006, Co +0.063, Al −0.006. That splits what two elements cause together equally between them, and would add up to the first part if second order were exact.", "Orbital moments are means over a site's atoms, projected on orthogonalised (Löwdin) atomic orbitals, in second variation, and positive where parallel to the atom's spin.", "The dipolar part is summed over the spin density of the run without spin–orbit coupling. It leaves out each atom's field on itself, taking an atom to be all the points that lie nearest to it. With touching spheres as the atoms, it would be +0.000 meV per magnetic atom, in place of −0.001.", "In its projected form, r²SCAN sees the spin density only along the direction that is being tested, so a tilt of the spins away from that direction has no exchange field. Symmetry lets the spins cant when they lie along some of these directions. The projected form leaves out the energy of that canting, which can exceed the whole anisotropy, and reverse its sign.", "The finest k-mesh has 864 points. The directions' energies are summed on it by tetrahedra, which have no smearing but converge more slowly with the k-mesh. The density, the spin and orbital moments and the elements' shares have a Gaussian smearing of 0.1 eV. The PAW data and the cutoff, of 561 eV, are the defaults of the DFT code.", "The remaining notes are on the crystal's structure and ground state.", "A non-collinear magnetic order, of which none was calculated, is likely to be lower.", "In its magnetic order, a distortion strains the crystal by up to 0.3%, which is averaged out in the structure that is given."]}, "run_times": {"this_property": ["r²SCAN single point (24 atoms, 108 k-points, spin-polarised): 60 s on 8 vCPUs (Intel Xeon).", "NumPy and SciPy, dipolar sum over the spin density: 18 s on 8 vCPUs (Intel Xeon).", "r²SCAN single point with force-theorem magnetic anisotropy, continued from the converged state (24 atoms, 108 k-points, 864-point k-mesh for the non-self-consistent bands, spin-polarised): 16 min on 8 vCPUs (Intel Xeon).", "Together these used 2.3 vCPU-hours."]}}